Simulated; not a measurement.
{"formula": "YbNb(BO3)2", "space_group": "R-3", "property": "band gap", "method": {"name": "HSE06, without phonons or spin–orbit coupling", "program": "dft", "known_error": "In our tests HSE06 and r²SCAN disagreed on which magnets are half-metals, as on Co₂MnSi and Co₂FeSi, and we have no test of one spin's gap against measurement."}, "notes": ["HSE06 exaggerates a metal's splitting of the spins, and can make a half-metal of one that really has no such gap, or no moments.", "The calculation keeps the crystal's symmetry, so it could miss a gap that needs orbitals or charges to order, or atoms to pair.", "Spin–orbit coupling, which is left out, can open a gap in a partly filled 4d or 5d shell.", "An atomic sphere holds only a third to three quarters of a 4d or 5d ion's spin.", "The remaining notes are on the crystal's structure and ground state.", "r²SCAN binds trivalent Yb too weakly, by about 0.6 eV for each Yb atom beyond its usual error, and divalent YbCl₂ by 0.4, in our tests against measurement. It also puts Yb's filled 4f levels too high, which narrows the gap of a compound of divalent Yb or closes it.", "r²SCAN can give a metal moments that are too large, or that the real one lacks, and can choose the wrong order."], "caution": "The crystal's structure or ground state is in some doubt; see the notes after the results.", "values": {"band_gap_eV": 0.0, "gap_of_one_spin_eV": 5.95, "sizes_of_the_largest_moments_within_atomic_spheres_μB": {"Nb": 0.8, "Yb": 0.55}}, "structure": {"cell": {"a": 4.884, "c": 16.056}, "sites": [["Yb", "3a", 0, 0, 0], ["Nb", "3b", 0, 0, 0.5], ["B", "6c", 0, 0, 0.2439], ["O", "18f", 0.0252, 0.2938, 0.2451]], "relaxed_in": "r²SCAN", "starting_structure": "a calculated one from the Alexandria database"}, "ground_state": {"method": "r²SCAN", "program": "dft", "energy_above_hull_meV_per_atom": 50, "band_gap_eV": 0.0, "band_gap_with_spin_orbit_eV": 0.0, "magnetic_order": "ferrimagnetic", "kind_of_order_is_decided_in_this_method": false}, "notes_on_the_results": {"notes": ["The bands touch, cross or nearly do, so any gap is under 0.05 eV.", "The band edges aren't followed once the gap has closed, so how far the bands overlap or have crossed is unknown.", "It is a half-metal in HSE06: the minority spin has a gap of 5.95 eV, with the Fermi level about 4.1 eV above the gap's lower edge.", "In r²SCAN it is a half-metal too.", "The remaining notes are on the crystal's structure and ground state.", "The magnetic order is undecided, since the lowest states are too close to rank with confidence.", "A distortion to a lower symmetry strains the crystal by up to 1.2% and shifts atoms by up to 0.01 Å, which is averaged out in the structure that is given.", "With an open 4f shell on Yb, the crystal may really have a gap: in our tests r²SCAN left none in NaYbS₂, to which HSE06 gave 2.2 eV."]}, "run_times": {"this_property": ["HSE06 single point with band energies, 2 runs (10 atoms, 180 k-points, bands at 11 k-points, spin-polarised): 70 min to 1.9 h each on 16 vCPUs (Intel Xeon).", "PBEsol+U single point, 2 runs (10 atoms, 3×3×3 k-mesh, spin-polarised): 19 to 21 s each on 4 vCPUs (Intel Xeon).", "PBEsol+U search for the lowest filling of the orbitals (10 atoms, 3×3×3 k-mesh, spin-polarised, light settings): 66 s on 4 vCPUs (Intel Xeon).", "Together these used 50 vCPU-hours."]}}